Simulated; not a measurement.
{"formula": "Cs2Li2P2Se6", "space_group": "C2/m", "property": "orbital make-up of the electronic states", "method": {"name": "r²SCAN+rVV10, with Löwdin's projections of the states", "program": "our DFT code", "known_error": "In our tests on 61 crystals, our DFT code and VASP agreed within 0.05 eV on a centre and 1 point on a share nine times in ten, but another choice of orbitals often changes a share by 10 to 60% of itself, and typically moves a centre by 0.1 eV, or by 0.3 for an early metal's d and 0.7 for a metal's p."}, "notes": ["Our DFT code projects the states on free atoms' orbitals, made orthogonal by Löwdin's method, and our own script averages over energy, so counts and shares are approximate.", "A shell's centre is the mean energy of the middle 80% of its filled states, over all its element's atoms, and its marks are the means around their 10% and 90% points. Its count includes its share of the bonds, so a formally empty shell has one too.", "Energies are from the valence-band top, and states are counted down to −17 eV. A shell may have gaps between its marks, so its centre is a mean and needn't be a level. Weight in a distant band can pull a mark far out, and the centre too.", "The shares of the highest filled and the lowest empty state are means over any states that are degenerate with them. Those within 0.3 eV can differ, since a flatter band nearby can outweigh that state.", "The empty d shell of Cs isn't projected on, so the other atoms' shares take in part of that weight.", "These states are calculated without spin–orbit coupling, which would split Cs 5p and Se 4p.", "The remaining notes are on the crystal's structure and ground state.", "The gap in r²SCAN+rVV10 is typically 20 to 30% too narrow, by our tests."], "caution": "Some of these results are doubtful; see the notes after them.", "structure": {"cell": {"a": 13.009, "b": 7.549, "c": 7.357, "beta": 99.39}, "sites": [["Cs", "4i", 0.1587, 0, 0.3357], ["Li", "4g", 0, 0.3132, 0], ["P", "4i", 0.4804, 0, 0.3435], ["Se", "4i", 0.372, 0, 0.7644], ["Se", "8j", 0.1046, 0.2546, 0.7372]], "relaxed_in": "r²SCAN+rVV10", "starting_structure": "a calculated one from the Alexandria database"}, "values": {"filled_shells": {"Cs 5p": {"electrons_per_atom": 6.0, "centre_eV": -7.97, "lower_mark_eV": -8.2, "upper_mark_eV": -7.8}, "P 3p": {"electrons_per_atom": 3.0, "centre_eV": null, "lower_mark_eV": null, "upper_mark_eV": -3.2}, "Se 4p": {"electrons_per_atom": 4.7, "centre_eV": -1.98, "lower_mark_eV": -5.3, "upper_mark_eV": -0.6}}, "shares_within_0.3_eV_of_the_valence_band_top_percent": {"Se 4p": 98, "the rest": 1}, "shares_within_0.3_eV_of_the_conduction_band_bottom_percent": {"Se 4p": 52, "P 3p": 4, "the rest": 44}, "shares_of_the_highest_filled_state_percent": {"Se 4p": 99, "the rest": 1}, "shares_of_the_lowest_empty_state_percent": {"Se 4p": 49, "P 3p": 3, "the rest": 48}}, "ground_state": {"method": "r²SCAN+rVV10", "program": "our DFT code", "energy_above_hull_meV_per_atom": 23, "magnetic_order": "none"}, "notes_on_the_results": {"notes": ["Part of P 3p lies far down, among the s bands, which pull its lower mark down to −12.8 eV, and can pull its centre too, which comes out at −6.44 eV, so neither is given as a value.", "The highest energy at which Cs 5p holds most of the states is −7.64 eV, and the next band begins 2.00 eV above that.", "The rest of the states lies in shells that aren't named, such as most elements' outer s, or in no orbital, as between the atoms. At the conduction-band bottom it is so large that the named shells are a poor description. Most metals' empty p shells aren't projected on, so their neighbours' counts and shares take in part of that weight."]}, "run_times": {"this_property": ["Our DFT code, r²SCAN+rVV10 single point with density of states (12 atoms, 4×4×4 k-mesh, 648-point k-mesh for the density of states): 49 s on 16 vCPUs (Intel Xeon)."]}}